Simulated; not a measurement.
{"material": "amorphous Si₅₆N₄₄ at 2.637 g/cm³", "nominal_atomic_percent": {"N": 44.0, "Si": 56.0}, "how_its_cells_were_made": "Learned potentials (NEPs) cooled 6 melts of about 100 atoms (starting temperature 3500 to 3800 K) at 6.2 to 26 K/ps, at the stated density. Of several coolings of each, the amorphous one of lowest energy was annealed by the learned potential PET-MAD. The amorphous ones were 5 from NEP89 and 1 from the NEP fitted to PBEsol. VASP, in r²SCAN+rVV10 without spin, then relaxed each glass's atoms at 0 K. Springs hindered gas molecules from forming while it was hot. The density is an input. So fast a quench leaves far more dangling bonds than a real film has, and the composition may really crystallise or unmix.", "cells": 6, "density": {"method": "It's an input.", "g_per_cm3": 2.64}, "pressure": {"method": "The static pressure at that density, in r²SCAN+rVV10 by our DFT code.", "known_error": "It was within 1.5 GPa of VASP's in 19 films. It depends on the quench, and isn't a prediction of a deposited film's stress.", "gpa": -3.2}, "thermal_conductivity": {"method": "Calculated by the harmonic theory of Allen and Feldman, in r²SCAN+rVV10 without spin, by our plane-wave PAW DFT code. That relaxed each cell's atoms again at its volume, to 0.003 eV/Å, and found its force constants by perturbation theory, at 500 eV and the k-point (¼, ¼, ¼). They were interpolated to 4×4×4 wavevectors, with the long-ranged forces of the Born charges. Those forces are left out in cell 1, and the levels there are smeared by 0.05 eV. A mode's diffusivity sums its couplings to the others by the heat flux, and we gave that sum's delta function a Gaussian's standard deviation of 1.5 meV, which is four spacings of the lower half of the modes. The modes have Bose–Einstein statistics, and the structure is frozen at every temperature. Anharmonicity, the long free paths of sound waves, any electrons' heat and a film's interfaces are left out.", "known_error": "It failed its check, and can read far too low. For 17 films of silicon nitride, silicon and carbon at room temperature, it gave a median 0.7 of the measured value, and 0.4 to 1.0 for eight in ten. It told them apart no better than one constant does. Hydrogenated silicon came out at a third of the measured value, and a bulk diamond-like carbon at under a tenth. Three carbon films read 0.8 to 1.5 at room temperature, and 0.4 to 0.9 at 100 K.", "numerical_tests": "In tests on ten networks' cells, more k-points moved the value at 300 K by 1% or less, and the Born charges' forces by up to 3%. Twice the atoms raised silicon's by 11%. VASP's force constants, with our own sum, agreed within about 1% in one cell.", "cautions": ["Some of these results are doubtful; see the notes after them."], "at_300_k_w_per_m_k": 1.04, "its_standard_error_over_the_cells": 0.02, "by_cell_at_300_k_w_per_m_k": {"1": 1.04, "2": 1.1, "3": 1.04, "4": 1.01, "5": 1.05, "6": 0.979}, "thermal_diffusivity_at_300_k_mm2_per_s": 0.556, "by_temperature_w_per_m_k": {"100 K": 0.444, "150 K": 0.678, "200 K": 0.842, "250 K": 0.956, "300 K": 1.04, "400 K": 1.14, "500 K": 1.2, "600 K": 1.24}, "notes_on_the_results": {"cautions": ["In every cell, halving or doubling the Gaussian changes the value at 100 K by 15 to 19%.", "Cell 1: Its response to a field was very uneven, or off by over 10% by the program's estimate, so it was run again without the field."]}}, "minimum_thermal_conductivity": {"method": "Cahill and Pohl's formula, for comparison, with the speeds of sound from Voigt's averages of VASP's r²SCAN+rVV10 elastic constants. For those a learned potential proposed how the ions follow a strain.", "known_error": "For 17 films, the value at 300 K was a median 0.75 of the measured one, and 0.55 to 1.5 for eight in ten. It told them apart no better than one constant does.", "longitudinal_and_transverse_speeds_km_per_s": [9.04, 5.35], "at_300_k_w_per_m_k": 1.4, "at_high_temperature_w_per_m_k": 1.9}, "thermodynamics": {"method": "Our harmonic sums over the same r²SCAN+rVV10 modes of our DFT code, at constant volume.", "known_error": "They weren't checked against measurements. They leave out anharmonicity, expansion, the glass transition and the configurational entropy.", "heat_capacity_j_per_g_k": {"100 K": 0.195, "150 K": 0.356, "200 K": 0.496, "250 K": 0.613, "300 K": 0.707, "400 K": 0.842, "500 K": 0.927, "600 K": 0.982}, "vibrational_entropy_at_300_k_j_per_k_and_mole_of_atoms": 12.4, "zero_point_energy_mev_per_atom": 96.2}, "vibrations": {"method": "Our sums over the same harmonic r²SCAN+rVV10 modes and Allen–Feldman diffusivities of our DFT code, with the cells pooled. A participation ratio is 1 where all atoms share a mode's energy equally.", "known_error": "They weren't checked against measurements. In four cells of various glasses, VASP's wavenumbers agreed within about 5 cm⁻¹ (root mean square). So small a cell describes the lowest band poorly, and overstates a localised mode's participation ratio.", "columns": ["per cent of the modes", "their mean diffusivity in mm²/s", "per cent of the conductivity at 300 K", "their mean participation ratio at Γ", "per cent of the infrared intensity at Γ, by the Born charges of cells 2, 3, 4, 5 and 6"], "by_wavenumber_per_cm": {"0 to 100": [1.3, 2.702, 10.1, 0.11, 0.1], "100 to 200": [10.3, 0.842, 23.9, 0.36, 0.5], "200 to 300": [13.8, 0.691, 24.6, 0.49, 1.1], "300 to 400": [15.6, 0.579, 20.8, 0.49, 2.5], "400 to 500": [14.0, 0.393, 11.1, 0.44, 5.6], "500 to 600": [9.4, 0.282, 4.4, 0.35, 4.9], "600 to 700": [7.4, 0.19, 2.0, 0.27, 6.9], "700 to 800": [6.7, 0.089, 0.6, 0.13, 19.3], "800 to 900": [9.9, 0.161, 1.3, 0.19, 36.7], "900 to 1000": [7.7, 0.185, 0.9, 0.17, 15.9], "1000 to 1100": [3.4, 0.132, 0.2, 0.11, 5.7], "1100 to 1200": [0.6, 0.027, 0.0, 0.03, 0.9]}}, "dielectric_response": {"method": "Perturbation theory in r²SCAN+rVV10 by our DFT code, on a shifted 2×2×2 mesh, with the ions' part from the harmonic modes at Γ. One soft mode can dominate that part in a cell, so these are medians over cells 2, 3, 4, 5 and 6.", "known_error": "These weren't checked against measurements, and defect levels in a quenched cell's gap can inflate them. In 16 cells the electronic constant was a median 7% above that of a method in VASP, and the static one 11%.", "electronic_dielectric_constant": 7.4, "static_dielectric_constant": 11.5, "mean_born_charges_e": {"N": -2.88, "Si": 2.26}}, "run_times": ["r²SCAN+rVV10 relaxation, perturbation theory with a field and Allen–Feldman sums in our DFT code, 6 runs (100 atoms): 665 to 743 s each on 16 vCPUs (AMD EPYC).", "r²SCAN+rVV10 relaxation, perturbation theory and Allen–Feldman sums in our DFT code (100 atoms): 538 s on 16 vCPUs (AMD EPYC)."]}